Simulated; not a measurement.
{"formula": "Sb4O5F2", "space_group": "P2_1/c", "property": "effective masses", "method": {"name": "r²SCAN+rVV10 without spin–orbit coupling or phonons, as the bare bands' conductivity masses, averaged over each edge's carriers at 300 K", "program": "The DFT code and BoltzTraP2 26.3.1", "known_error": "In our tests against HSE06 with spin–orbit coupling, r²SCAN's mean masses were 8% off for the electrons of 12 semiconductors and 13% off for the holes of nine, which were mostly too light."}, "notes": ["The layers lie in the bc plane.", "A carrier's mass is the harmonic mean over directions.", "The distance to the next band is the least at one k-point, among the states within 0.1 eV of the edge.", "Spin–orbit coupling on its heavy atoms can change the masses markedly.", "Coordinates of k are in the reciprocal axes of the conventional cell.", "The remaining notes are on the crystal's structure and ground state.", "The gap in r²SCAN+rVV10 is typically 20 to 30% too narrow, by our tests."], "caution": "Some of these results are doubtful; see the notes after them.", "values": {"electron_mass_mₑ": 2.3, "electron_masses_by_direction_mₑ": {"at 26° from the normal to the bc plane": 1.9, "along b": 1.9, "at 4° from [10−1]": 3.7}, "electron_mass_within_layers_mₑ": 2.4, "electron_density_of_states_mass_mₑ": 5.9, "effective_density_of_conduction_states_at_300_K_per_cm3": 3.6e+20, "conduction_bottom_at": "near k = (0.01, 0.43, 0.1)", "distance_to_the_next_conduction_band_eV": 0.0, "hole_mass_mₑ": 0.77, "hole_masses_by_direction_mₑ": {"at 17° from the normal to the bc plane": 0.49, "along b": 0.89, "at 17° from c": 1.4}, "hole_mass_within_layers_mₑ": 1.0, "hole_density_of_states_mass_mₑ": 0.82, "effective_density_of_valence_states_at_300_K_per_cm3": 1.9e+19, "valence_top_at": "Γ", "distance_to_the_next_valence_band_eV": 0.24}, "structure": {"cell": {"a": 5.739, "b": 5.067, "c": 13.383, "beta": 95.21}, "sites": [["Sb", "4e", 0.1976, 0.2244, 0.5555], ["Sb", "4e", 0.2431, 0.5843, 0.7981], ["O", "2a", 0, 0, 0], ["O", "4e", 0.0706, 0.0157, 0.4164], ["O", "4e", 0.0987, 0.1795, 0.2051], ["F", "4e", 0.457, 0.212, 0.3616]], "relaxed_in": "r²SCAN+rVV10", "starting_structure": "a calculated one from the Materials Project"}, "ground_state": {"method": "r²SCAN+rVV10", "program": "dft", "energy_above_hull_meV_per_atom": 45, "magnetic_order": "none"}, "notes_on_the_results": {"notes": ["HSE06 puts the conduction bottom near k = (0.5, 0.17, 0), so the electrons' masses may differ from these.", "The remaining notes are on the crystal's structure and ground state.", "Another structure of this formula, one from the Materials Project in space group Pnma, whose strongest bonds, judged by their lengths, form chains, lies 16 meV per atom below the crystal."]}, "run_times": {"this_property": ["r²SCAN+rVV10 single point with band energies, 6 runs (22 atoms, 24 k-points): from 11 s (bands at 46 k-points) to 43 s (bands at 320 k-points) on 16 vCPUs (AMD EPYC), summing to 3.1 min.", "r²SCAN+rVV10 single point with band energies (22 atoms, 24 k-points, bands at 1 k-point): 10 s on 4 vCPUs (AMD EPYC).", "BoltzTraP2, band interpolation and Boltzmann transport (22 atoms, 6 bands, 744 irreducible k-points): 24 s on 4 vCPUs (AMD EPYC).", "Together these used 52 vCPU-minutes."]}}